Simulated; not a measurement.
{"formula": "Li8Sb2Se", "space_group": "Immm", "property": "relaxed structure and formation energy", "method": {"name": "r²SCAN", "program": "dft", "known_error": "On compounds other than oxides and halides in our tests, it missed measured formation enthalpies by 0.06 eV per atom and volumes by 1.6% on average. Its competing phases and elements may have used any of our builds. Put on one zero, their energies agreed within 0.13 meV per atom in nine of ten, but about one magnetic run in fifty ended in another state."}, "notes": ["A learned potential took the relaxation's first steps, and DFT finished it. No distortion of lower symmetry was looked for, except any that an order of spins or orbitals brings, so the crystal may be unstable against one.", "The values with spin–orbit coupling rest on a further run, with no atom moved. All the others leave it out.", "The hull is built from a list of measured and predicted phases of these elements, in the same method. Most of those were relaxed by a learned potential and then loosely by DFT, which in a few left the potential's cell as it was.", "A label such as Li1 counts that element's sites, in the structure's order.", "The formation energy is relative to bcc Li, rhombohedral Sb and trigonal Se.", "Our list of phases has no other structure of this formula, so none was compared.", "With spin–orbit coupling a gap in r²SCAN is usually too narrow, so it needn't be nearer the real one than the gap without."], "caution": "Some of these results are doubtful; see the notes after them.", "values": {"formation_energy_eV_per_atom": -0.892, "energy_above_hull_meV_per_atom": 37, "cohesive_energy_eV_per_atom": 2.73, "band_gap_eV": 1.14, "gap_is_direct": true, "least_direct_gap_eV": 1.14, "density_g_per_cm3": 3.13, "volume_Å3_per_atom": 18.21, "magnetic_order": "none", "formation_energy_with_spin_orbit_eV_per_atom": -0.891, "band_gap_with_spin_orbit_eV": 1.04, "least_direct_gap_with_spin_orbit_eV": 1.11, "dimensions_of_bonding": 3, "is_polar": false, "nearest_neighbours_Å": {"Li–Se": 2.54, "Li–Li": 2.67, "Li–Sb": 2.81}, "neighbours": {"Li1": "2 Se at 2.80 Å, 2 Sb at 2.86 Å and 8 Li at 3.00 to 3.24 Å", "Li2": "8 Li (2 at 2.67, 4 at 2.91 and 2 at 3.24 Å) and 4 Sb (2 at 2.91 and 2 at 3.10 Å)", "Li3": "1 Se at 2.54 Å, 3 Li (1 at 2.67 and 2 at 2.91 Å) and 3 Sb (2 at 2.81 and 1 at 3.01 Å)", "Sb": "12 Li at 2.81 to 3.10 Å [anticuboctahedron]", "Se": "8 Li (4 at 2.54 and 4 at 2.80 Å)"}, "lowest_mixture_of_other_formulas": [{"formula": "Li3Sb", "space_group": "P6_3/mmc", "share_of_atoms": 0.727, "formation_energy_eV_per_atom": -0.742, "structure_is_from": "the Materials Project"}, {"formula": "Li2Se", "space_group": "Fm-3m", "share_of_atoms": 0.273, "formation_energy_eV_per_atom": -1.429, "structure_is_from": "the Materials Project"}], "energy_above_that_mixture_meV_per_atom": 37}, "structure": {"cell": {"a": 4.636, "b": 6.142, "c": 14.067}, "sites": [["Li", "4g", 0, 0.2561, 0], ["Li", "4i", 0, 0, 0.2011], ["Li", "8l", 0, 0.2477, 0.3569], ["Sb", "4j", 0.5, 0, 0.3265], ["Se", "2b", 0, 0.5, 0.5]], "relaxed_in": "r²SCAN", "before_relaxation": {"source": "a calculated one from the Alexandria database", "space_group": "Immm", "cell": {"a": 4.654, "b": 6.159, "c": 14.068}, "sites": [["Li", "4g", 0, 0.2551, 0], ["Li", "4i", 0, 0, 0.198], ["Li", "8l", 0, 0.2474, 0.3562], ["Sb", "4j", 0.5, 0, 0.3257], ["Se", "2b", 0, 0.5, 0.5]]}}, "notes_on_the_results": {"notes": ["The relaxed crystal is itself among the listed phases, one from Alexandria.", "No moments survive from a start with parallel spins.", "The band gap is direct, at the zone-boundary point k = (0, 0, 1). Here k is in the reciprocal axes of the conventional cell.", "Without spin–orbit coupling, a narrow gap in r²SCAN of a compound of Sb, Te, Hg or Tl can be too wide as well as too narrow."]}, "run_times": {"relaxation_and_ground_state": ["The learned potential PET-MAD, first guess at the structure, which DFT may not use (11 atoms): 12 s on 4 vCPUs (AMD EPYC).", "r²SCAN single point, 3 runs (11 atoms): from 3 s (36 k-points) to 7 s (48 k-points, spin-polarised) on 4 vCPUs (AMD EPYC), summing to 16 s.", "r²SCAN relaxation (11 atoms, 48 k-points, 5 steps): 7 s on 4 vCPUs (AMD EPYC).", "r²SCAN single point with band energies, 3 runs (11 atoms, 48 k-points): from 4 s (bands at 11 k-points) to 9 s (bands at 24 k-points) on 4 vCPUs, summing to 22 s.", "r²SCAN+SOC single point with band energies (11 atoms, 36 k-points, bands at 7 k-points): 7 s on 4 vCPUs (AMD EPYC).", "r²SCAN+SOC single point with band energies (11 atoms, 36 k-points, with a search for the band edges over many further k-points): 9 s on 16 vCPUs (Intel Xeon).", "Together these used 6.7 vCPU-minutes."]}}